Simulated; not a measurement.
{"material": "amorphous SiO₂/largely crystalline HfO₂ with an oxide layer of 50% Dy and 50% Y", "family": "dipole layers between amorphous silica and largely crystalline hafnia", "design": {"dopant": "Dy", "codopant": "Y", "share": 50}, "added_cations_1e14_per_cm2": {"Dy": 3.63, "Y": 3.63}, "method": "Learned potentials made this structure. NEP89 quenched the two films, and PET-MAD relaxed them, and then, with every mass set to 25 u, melted the middle of the stack at 5000 K, held it at 3200 K for 4.5 ps, cooled it to 1400 K in 9 ps and then to 100 K, and relaxed it. r²SCAN in our DFT code at 500 eV (PAW, Γ point, dipole correction) then relaxed it for up to 12 steps, towards 0.12 eV/Å. Atoms tagged 0 stayed where the potentials put them, and those tagged 2 moved as one body. The undoped stacks' and crystalline oxides' values were calculated beforehand in our DFT code, with the same PAW files. A threshold shift is the vacuum step of a blank, which is the same stack with a layer of HfO₂, less this stack's. The learned potential is poor for open 4f shells, so it melted Y in place of Dy, and only the DFT relaxation tells the two apart. There Dy is trivalent, with its 4f electrons held in the core, so their levels are left out of the gap.", "check_against_measurements": "This method missed its check: for six elements, differences between mean shifts were 0.32 V off, where 0.25 was allowed and predicting no change gives 0.44. That supports a large change's direction, and not its size. The other quantities are unchecked. Measured with Dy alone, in other stacks: about −0.25 V from a 1 nm cap, of which an unknown share reached the interface (Van Elshocht et al., Journal of Vacuum Science and Technology B 27, 209, 2009). Measured with Y alone, in other stacks: −0.14 V for 0.1 nm of its oxide, and −0.22 V for 0.7 nm (Zheng et al., IEEE Transactions on Electron Devices, 2022).", "limits": "There is no silicon channel, gate metal or fixed charge, and the layer was put at the interface by hand. The potentials have no explicit long-range electrostatics. PET-MAD's energies favour large dipoles more than r²SCAN's do, so it probably exaggerates differences between layers. The slab's free faces can set its gap. The melt's height is fixed by an assumed volume for each oxide, which the added thickness mostly repeats.", "note": "This is one small glass. Its step scatters from glass to glass by 0.6 to 1.2 V, depending on the layer, so only the mean of many is a prediction. A state's shares are as our DFT code divides it among the atoms, and another division would give other shares.", "caution": "Some of these results are doubtful; see the notes after them.", "zero_of_the_shifts": "The blank only adds HfO₂ to HfO₂, which should shift nothing, yet its vacuum step lies 0.26 ± 0.05 V from that of the stack with no layer, for an unknown cause. So the zero of these shifts is unsure by about that much, and those from the blank were mostly more negative than the measured ones.", "threshold_shift_of_all_cells_V": {"mean": -0.301, "standard_error": 0.07, "cells": 128, "mean_from_the_stack_with_no_layer": -0.036}, "r2SCAN": {"vacuum_step_hafnia_less_silica_eV": -1.253, "slab_gap_eV": 3.93, "highest_filled_state_shares": {"Si": 0.02, "O": 0.95, "Hf": 0.0, "Dy": 0.01, "Y": 0.02}, "lowest_empty_state_shares": {"Si": 0.0, "O": 0.38, "Hf": 0.61, "Dy": 0.0, "Y": 0.0}, "threshold_shift_V": -0.889, "largest_force_left_eV_per_angstrom": 0.396, "dopants": {"Dy": {"effective_coordination_number": 5.71, "oxygen_bond_angstrom": 2.273, "share_of_its_oxygens_on_Si": 0.35, "share_of_its_oxygens_on_Hf": 0.7}, "Y": {"effective_coordination_number": 4.77, "oxygen_bond_angstrom": 2.208, "share_of_its_oxygens_on_Si": 0.53, "share_of_its_oxygens_on_Hf": 0.42}}, "Si_O_Si_bridges": 41, "oxygens_on_one_Si": 14, "O_O_bonds": 0}, "structure_from_the_learned_potentials": {"cell_angstrom": [10.5, 10.5, 29.0], "elements": "Si Si O O O Si O Si Si O O Si O O Si O O O O O O Si O O Si Si Si Si O O O Si O O O O Si O Si O O O O O Si O O O Si O O Si O Si O O Si O O O Si O Si O O O O O Si O Si O Hf O Hf O O O O O O O O O Hf Hf Hf Hf O O O O O O O Hf Hf Hf O O O O O Hf Hf O O O O Hf O Hf O O O Hf O Hf Hf O Hf O O Hf O O O O Hf Hf Hf O Hf O O O O O Hf O Hf O O O Dy Dy O Y O O Y O O O O O Dy Y O Y O O O Dy", "tags": "11010011101110000100101101000010011000100000001101111100010111110011101111111111112121212122211211222122222122221212212212121221212111212111122211111111111111111111", "positions_angstrom": [[9.743, 9.801, 14.727], [5.743, 7.456, 9.49], [6.332, 1.3, 5.101], [3.031, 4.584, 12.542], [5.314, 8.679, 8.308], [4.929, 1.329, 5.955], [4.293, 2.446, 11.171], [8.199, 3.656, 10.47], [4.504, 0.037, 13.448], [9.841, 3.925, 6.828], [5.604, 4.93, 11.267], [7.681, 0.359, 12.857], [0.483, 4.854, 12.268], [1.359, 10.039, 5.347], [8.41, 9.022, 7.295], [3.289, 8.158, 5.528], [5.456, 6.79, 6.324], [8.173, 5.092, 11.235], [3.045, 9.826, 7.54], [9.927, 9.384, 6.866], [4.355, 6.748, 9.868], [8.284, 3.799, 7.29], [1.712, 1.497, 10.74], [8.259, 1.775, 13.394], [10.483, 0.13, 5.993], [0.196, 7.402, 16.424], [7.74, 1.018, 5.875], [6.879, 6.454, 7.019], [4.402, 2.863, 6.035], [0.426, 1.409, 6.863], [9.925, 0.657, 9.601], [3.821, 6.833, 6.307], [3.861, 0.31, 5.264], [5.59, 3.37, 13.346], [6.979, 6.072, 13.317], [8.003, 7.577, 6.69], [0.567, 2.962, 7.254], [3.082, 6.84, 7.785], [0.238, 1.958, 10.074], [7.867, 2.301, 6.862], [8.279, 9.181, 8.887], [9.19, 0.723, 5.122], [6.716, 6.516, 8.638], [3.444, 5.372, 5.68], [4.472, 10.071, 8.314], [1.948, 3.514, 6.68], [8.13, 10.357, 11.362], [3.981, 0.204, 9.737], [2.856, 9.693, 5.91], [1.791, 7.67, 16.134], [6.929, 2.768, 10.995], [3.345, 5.794, 9.027], [6.536, 7.406, 10.945], [6.817, 5.954, 11.731], [8.104, 3.951, 8.881], [0.556, 2.949, 8.872], [3.469, 4.04, 6.63], [4.056, 1.295, 14.372], [7.447, 10.14, 6.657], [0.484, 9.669, 13.751], [5.562, 3.367, 11.73], [6.035, 0.25, 12.92], [1.908, 5.468, 11.805], [2.067, 7.028, 12.292], [3.98, 4.497, 8.135], [5.157, 0.792, 7.488], [2.202, 5.406, 10.107], [9.604, 2.831, 10.965], [3.352, 1.169, 10.89], [7.414, 4.981, 6.594], [9.137, 9.818, 10.18], [9.832, 0.687, 15.621], [9.306, 4.532, 17.395], [2.692, 2.956, 16.465], [7.845, 1.475, 19.727], [0.322, 7.77, 18.06], [3.824, 10.298, 18.651], [4.053, 5.093, 18.07], [8.832, 3.568, 15.608], [9.538, 7.864, 20.261], [2.402, 5.218, 20.078], [0.51, 2.467, 17.92], [2.423, 9.561, 23.89], [6.078, 10.498, 16.76], [2.421, 2.877, 22.365], [2.472, 3.83, 18.372], [5.921, 8.126, 22.371], [9.441, 9.308, 18.781], [4.171, 6.722, 21.885], [5.858, 5.269, 19.82], [9.423, 9.557, 23.895], [7.671, 9.244, 22.078], [2.421, 1.501, 23.837], [7.807, 2.905, 18.207], [6.031, 2.641, 20.207], [4.173, 0.211, 23.462], [2.357, 9.006, 17.916], [1.088, 1.648, 16.104], [2.422, 6.751, 23.84], [0.672, 9.244, 22.075], [0.674, 6.723, 21.884], [6.159, 0.154, 19.704], [0.671, 3.994, 22.072], [5.922, 2.878, 22.365], [7.673, 0.21, 23.463], [2.419, 4.309, 23.892], [7.67, 6.724, 21.884], [2.373, 2.345, 20.063], [4.17, 1.473, 21.881], [7.672, 5.461, 23.464], [0.674, 1.472, 21.879], [9.422, 2.876, 22.365], [9.472, 2.669, 20.276], [5.923, 4.305, 23.894], [5.91, 2.947, 16.298], [4.171, 5.461, 23.466], [7.673, 1.472, 21.88], [5.818, 9.202, 18.288], [0.672, 5.46, 23.463], [9.422, 6.748, 23.838], [0.484, 1.437, 19.767], [4.172, 3.995, 22.077], [2.442, 7.808, 19.711], [9.422, 8.126, 22.369], [9.386, 0.111, 20.306], [4.175, 9.247, 22.074], [9.422, 1.496, 23.834], [5.593, 7.897, 20.023], [2.423, 8.127, 22.368], [4.446, 1.274, 19.876], [0.673, 0.211, 23.461], [3.378, 0.113, 12.168], [4.126, 6.375, 19.699], [4.237, 9.112, 14.125], [5.921, 9.555, 23.899], [0.892, 10.209, 18.757], [9.422, 4.307, 23.892], [9.388, 5.38, 19.318], [5.966, 3.912, 18.28], [9.787, 8.645, 15.898], [0.664, 6.335, 19.662], [5.923, 1.495, 23.832], [7.672, 3.995, 22.075], [5.919, 6.746, 23.84], [7.77, 1.55, 16.229], [3.798, 7.363, 15.266], [9.909, 6.047, 16.159], [3.449, 3.549, 14.264], [1.132, 2.618, 14.367], [4.336, 2.533, 18.378], [9.888, 3.421, 13.412], [8.489, 0.457, 18.04], [8.277, 9.803, 14.008], [10.285, 8.878, 10.761], [0.947, 5.068, 17.989], [4.51, 5.391, 15.119], [6.557, 4.705, 14.946], [1.466, 8.991, 12.034], [2.287, 0.081, 16.477], [4.308, 1.22, 16.532], [7.32, 5.29, 17.399], [4.248, 8.063, 17.42], [7.659, 8.362, 18.283], [7.596, 6.589, 19.614]]}, "structure_after_r2SCAN": {"cell_angstrom": [10.5, 10.5, 29.0], "elements": "Si Si O O O Si O Si Si O O Si O O Si O O O O O O Si O O Si Si Si Si O O O Si O O O O Si O Si O O O O O Si O O O Si O O Si O Si O O Si O O O Si O Si O O O O O Si O Si O Hf O Hf O O O O O O O O O Hf Hf Hf Hf O O O O O O O Hf Hf Hf O O O O O Hf Hf O O O O Hf O Hf O O O Hf O Hf Hf O Hf O O Hf O O O O Hf Hf Hf O Hf O O O O O Hf O Hf O O O Dy Dy O Y O O Y O O O O O Dy Y O Y O O O Dy", "tags": "11010011101110000100101101000010011000100000001101111100010111110011101111111111112121212122211211222122222122221212212212121221212111212111122211111111111111111111", "positions_angstrom": [[9.565, 9.45, 14.48], [5.742, 7.462, 9.478], [6.332, 1.3, 5.101], [3.005, 4.498, 12.582], [5.314, 8.679, 8.308], [4.929, 1.329, 5.955], [4.221, 2.411, 11.141], [8.15, 3.598, 10.441], [4.45, -0.208, 13.197], [9.841, 3.925, 6.828], [5.562, 4.87, 11.148], [7.569, 0.093, 12.702], [0.452, 4.853, 12.203], [1.359, 10.039, 5.347], [8.41, 9.022, 7.295], [3.289, 8.158, 5.528], [5.456, 6.79, 6.324], [8.112, 4.978, 11.304], [3.045, 9.826, 7.54], [9.927, 9.384, 6.866], [4.341, 6.773, 9.868], [8.284, 3.799, 7.29], [1.677, 1.494, 10.693], [8.047, 1.481, 13.359], [10.483, 0.13, 5.993], [0.083, 6.987, 16.018], [7.74, 1.018, 5.875], [6.879, 6.454, 7.019], [4.402, 2.863, 6.035], [0.426, 1.409, 6.863], [9.938, 0.638, 9.529], [3.821, 6.833, 6.307], [3.861, 0.31, 5.264], [5.672, 3.28, 13.205], [6.814, 6.093, 13.266], [8.003, 7.577, 6.69], [0.567, 2.962, 7.254], [3.082, 6.84, 7.785], [0.214, 1.936, 10.042], [7.867, 2.301, 6.862], [8.279, 9.181, 8.887], [9.19, 0.723, 5.122], [6.716, 6.516, 8.638], [3.444, 5.372, 5.68], [4.472, 10.071, 8.314], [1.948, 3.514, 6.68], [8.191, 10.244, 11.254], [3.98, 0.222, 9.699], [2.856, 9.693, 5.91], [1.657, 7.285, 15.667], [6.873, 2.672, 10.846], [3.356, 5.795, 9.022], [6.528, 7.377, 10.927], [6.748, 5.905, 11.694], [8.104, 3.951, 8.881], [0.556, 2.949, 8.872], [3.469, 4.04, 6.63], [4.11, 1.08, 14.092], [7.447, 10.14, 6.657], [0.312, 9.364, 13.493], [5.549, 3.3, 11.613], [5.94, -0.074, 12.571], [1.908, 5.368, 11.799], [2.198, 6.908, 12.412], [3.98, 4.497, 8.135], [5.157, 0.792, 7.488], [2.222, 5.408, 10.124], [9.547, 2.77, 10.929], [3.287, 1.138, 10.83], [7.414, 4.981, 6.594], [9.209, 9.773, 10.095], [9.667, 0.322, 15.355], [9.294, 4.064, 17.132], [2.516, 2.6, 16.126], [7.69, 1.125, 19.248], [0.234, 7.399, 17.631], [3.656, 9.99, 18.179], [3.945, 4.74, 17.64], [8.662, 3.308, 15.284], [9.389, 7.569, 19.767], [2.317, 4.972, 19.621], [0.17, 2.186, 17.438], [2.273, 9.262, 23.406], [5.889, 10.166, 16.326], [2.271, 2.577, 21.881], [2.398, 3.549, 18.013], [5.771, 7.826, 21.886], [9.292, 8.984, 18.259], [4.021, 6.423, 21.4], [5.672, 5.011, 19.405], [9.273, 9.258, 23.411], [7.521, 8.945, 21.594], [2.271, 1.201, 23.353], [7.668, 2.567, 17.76], [5.897, 2.317, 19.748], [4.024, -0.088, 22.978], [2.229, 8.641, 17.462], [0.925, 1.288, 15.723], [2.272, 6.452, 23.356], [0.522, 8.945, 21.591], [0.524, 6.424, 21.4], [6.008, -0.178, 19.246], [0.521, 3.695, 21.588], [5.772, 2.578, 21.881], [7.523, -0.089, 22.979], [2.269, 4.01, 23.407], [7.52, 6.425, 21.4], [2.189, 2.046, 19.596], [4.02, 1.174, 21.397], [7.522, 5.161, 22.98], [0.524, 1.173, 21.395], [9.272, 2.577, 21.88], [9.316, 2.348, 19.793], [5.773, 4.006, 23.41], [5.691, 2.741, 15.934], [4.021, 5.161, 22.982], [7.523, 1.173, 21.396], [5.688, 8.851, 17.851], [0.522, 5.161, 22.979], [9.272, 6.448, 23.354], [0.311, 1.109, 19.293], [4.022, 3.696, 21.593], [2.234, 7.573, 19.377], [9.272, 7.827, 21.885], [9.243, -0.214, 19.801], [4.025, 8.948, 21.59], [9.272, 1.197, 23.349], [5.519, 7.631, 19.633], [2.273, 7.828, 21.884], [4.316, 0.914, 19.438], [0.523, -0.088, 22.977], [3.26, -0.019, 12.007], [4.007, 6.191, 19.148], [4.111, 8.871, 13.828], [5.771, 9.255, 23.415], [0.725, 9.919, 18.207], [9.272, 4.008, 23.408], [9.283, 5.047, 18.949], [5.818, 3.601, 17.924], [9.629, 8.255, 15.598], [0.541, 6.042, 19.264], [5.773, 1.196, 23.348], [7.522, 3.696, 21.591], [5.769, 6.447, 23.356], [7.564, 1.292, 15.767], [3.409, 6.902, 14.346], [9.814, 5.62, 15.758], [3.628, 3.33, 14.208], [0.899, 2.279, 14.032], [4.187, 2.208, 17.993], [9.769, 3.343, 13.264], [8.249, 0.088, 17.572], [8.095, 9.445, 13.781], [10.388, 8.811, 10.565], [0.823, 4.714, 17.603], [4.484, 5.198, 14.935], [6.581, 4.648, 14.877], [1.485, 8.878, 11.892], [2.159, -0.285, 16.001], [4.12, 0.855, 16.232], [7.21, 4.978, 17.102], [4.06, 7.57, 17.321], [7.51, 7.994, 17.782], [7.468, 6.254, 19.144]]}, "notes_on_the_results": {"known_limit": "Where our DFT code holds a lanthanide's 4f shell in the core, it uses pslibrary's PAW files with an added f projector. That projector was set by agreement with VASP, so a repeat in VASP isn't wholly independent. "}, "run_times": ["melt and quench of 2 cells with the learned potential PET-MAD, 64 runs (164 atoms): 2,441 to 5,552 s each on 4 vCPUs (AMD EPYC, Intel Xeon).", "r²SCAN relaxation in our DFT code, 128 runs (164 atoms): 108 to 2,228 s each on 16 vCPUs (AMD EPYC, Intel Xeon).", "HSE06 single point in our DFT code, 4 runs (164 atoms): 458 to 1,429 s each on 16 vCPUs (AMD EPYC, Intel Xeon)."]}